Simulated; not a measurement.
{"formula": "Ba0.1Ca0.9WO4", "space_group": "I4_1/a", "property": "random alloy", "of": {"alloy": "Ba1-xCaxWO4", "x": 0.9}, "method": {"name": "r²SCAN on a special quasirandom cell of 120 atoms, at 0 K and without the entropy of mixing; the gap is HSE06's without spin–orbit coupling, self-consistent on one k-point, plus what a dense mesh adds in the end members, and with degenerate band edges averaged", "program": "The DFT code, and icet 4.0 for the arrangement"}, "notes": ["A point with no name holds a band edge of an end member, and in the alloy may lie on a valley's slope.", "The gap with spin–orbit coupling is HSE06's, less the 0.04 eV that the coupling takes from the end members' gaps in r²SCAN, in proportion.", "In our tests two codes' mixing energies differed by up to 1.3 meV per atom, which here would be 0.09 eV in the interaction parameter.", "The cell holds only 2 Ba atoms, so it is a rough stand-in for a random alloy, above all for the bowing.", "The distances are means over each shared site's 8 nearest atoms.", "The formation energy is relative to fcc Ca, bcc Ba, bcc W and O₂ molecules.", "Coordinates of k are in the reciprocal axes of the conventional cell."], "values": {"band_gap_eV": 5.75, "band_gap_with_spin_orbit_eV": 5.71, "gap_type": "direct", "valence_top_at": "Γ", "conduction_bottom_at": "Γ", "gaps_to_the_conduction_edge_at_other_points_eV": {"near k = (0.4, 0.37, 1)": 5.96, "zone-boundary point k = (0, 0, 1)": 5.98, "near k = (0.3, 0.06, 1)": 6.06}, "bowing_at_this_x_eV": 0.3, "end_members_gaps_in_this_structure_eV": {"BaWO4": 6.34, "CaWO4": 5.71}, "mixing_energy_meV_per_atom": 10.2, "interaction_parameter_eV_per_shared_site": 0.678, "formation_energy_eV_per_atom": -2.865, "density_g_per_cm3": 6.17, "volume_Å3_per_atom": 13.36, "volume_above_vegards_law_percent": 0.1, "mean_nearest_neighbour_distances_Å": {"Ba–O": 2.65, "Ca–O": 2.47}}, "structure": {"origin_choice": 2, "cell": {"a": 5.283, "c": 11.49}, "sites": [[{"Ba": 0.1, "Ca": 0.9}, "4a", 0, 0.25, 0.125], ["W", "4b", 0, 0.25, 0.625], ["O", "16f", 0.1506, 0.0102, 0.71]], "relaxed_in": "r²SCAN", "starting_structure": "one between the relaxed BaWO4 and CaWO4, both begun in the structure of BaWO4, which is a calculated one from the Materials Project"}, "ground_state": {"method": "r²SCAN", "program": "dft", "energy_above_hull_meV_per_atom": 10}, "notes_on_the_results": {"notes": ["The structure is the supercell's average, in BaWO4's symmetry, and the atoms lie up to 0.22 Å from its sites. A learned potential took the relaxation's first steps, and DFT finished it."], "on_the_method": {"known_error": "In our tests on 35 oxides of early transition metals to which it gave over 4 eV, HSE06's gap was always wider than the measured one, mostly an edge of absorption, by 1.0 eV on average."}}, "run_times": {"this_property": ["r²SCAN single point, 3 runs (12 atoms): from 7 s (32 k-points) to 8 s (45 k-points, spin-polarised) on 4 vCPUs (AMD EPYC), summing to 23 s.", "r²SCAN relaxation, 2 runs (12 atoms): 11 s (32 k-points, 5 steps) and 13 s (45 k-points, 7 steps) on 4 vCPUs (AMD EPYC).", "r²SCAN relaxation (12 atoms, 180 k-points, 2 steps): 6 s on 16 vCPUs (AMD EPYC).", "r²SCAN single point with band energies (12 atoms, 45 k-points, bands at 85 k-points): 4 s on 16 vCPUs (AMD EPYC).", "r²SCAN single point with band energies (12 atoms, 45 k-points, bands at 10 k-points): 8 s on 4 vCPUs (AMD EPYC).", "r²SCAN+SOC single point with band energies (12 atoms, 32 k-points, bands at 10 k-points): 6 s on 16 vCPUs (AMD EPYC).", "The learned potential PET-MAD, first guess at the structure, which DFT may not use (12 atoms): 16 s on 4 vCPUs (AMD EPYC).", "r²SCAN single point, 4 runs (12 atoms): from 11 s (80 k-points) to 24 s (60 k-points, spin-polarised) on 4 vCPUs (Intel Xeon), summing to 68 s.", "r²SCAN relaxation, 2 runs (12 atoms, 6 steps): 21 s (32 k-points) and 31 s (60 k-points) on 4 vCPUs (Intel Xeon).", "r²SCAN relaxation, 2 runs: 12 s (12 atoms, 245 k-points, 2 steps) and 2.5 min (120 atoms, 2×2×2 k-mesh, 5 steps) on 16 vCPUs (Intel Xeon).", "r²SCAN single point with band energies, 2 runs: 6 s (12 atoms, 60 k-points, bands at 123 k-points) and 99 s (120 atoms, 1 k-point, bands at 10 k-points) on 16 vCPUs (Intel Xeon).", "r²SCAN single point with band energies, 3 runs (12 atoms): from 9 s (10 k-points, bands at 6 k-points) to 18 s (60 k-points, bands at 19 k-points) on 4 vCPUs (Intel Xeon), summing to 37 s.", "The learned potential PET-MAD, relaxations of the shaken end members, with the choice of their supercell (120 atoms): 41 s on 4 vCPUs (Intel Xeon).", "HSE06 single point with band energies, 4 runs (12 atoms, bands at 6 k-points): from 10 s (10 k-points) to 23 s (32 k-points) on 16 vCPUs, summing to 65 s.", "icet and the learned potential PET-MAD, search for a special quasirandom structure, and its relaxation to start DFT from (120 atoms): 54 s on 4 vCPUs (AMD EPYC).", "r²SCAN+SOC single point with band energies, 2 runs (12 atoms, 10 k-points, bands at 6 k-points): 26 to 32 s each on 4 vCPUs (Intel Xeon).", "HSE06 single point with unfolded bands (120 atoms, 1 k-point, bands at 6 k-points): 86 min on 16 vCPUs (Intel Xeon).", "Together these used 25 vCPU-hours.", "Of these, the runs added for a random alloy's supercell (methods run: r²SCAN, a learned potential, HSE06, r²SCAN+SOC) used 25 vCPU-hours.", "A calculation may also rest on runs that weren't added for it.", "Its runs, timed or not, include those on its pure end members."]}}